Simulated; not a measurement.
{"formula": "C15H13ClNO2PSe", "space_group": "P-1", "property": "effective masses", "method": {"name": "r²SCAN+rVV10 without spin–orbit coupling or phonons, as the bare bands' conductivity masses, averaged over each edge's carriers at 300 K", "program": "The DFT code and BoltzTraP2 26.3.1"}, "notes": ["A carrier's mass is the harmonic mean over directions.", "The distance to the next band is the least at one k-point, among the states within 0.1 eV of the edge.", "A density-of-states mass gives the effective density of states at 300 K, and can lie under the conductivity mass where a band isn't parabolic.", "Values are capped at 50 mₑ. A heavier mass is only rough, and the interpolation's noise can make it far too light.", "The remaining notes are on the crystal's structure and ground state.", "In a crystal of molecules, the gap in r²SCAN+rVV10 was typically 35 to 45% narrower than by G₀W₀ in our tests."], "values": {"electron_mass_mₑ": 9.7, "electron_masses_by_direction_mₑ": {"at 16° from a": 5.6, "at 17° from the normal to the ac plane": 8.6, "at 2° from the normal to the ab plane": "over 50"}, "electron_density_of_states_mass_mₑ": 6.9, "effective_density_of_conduction_states_at_300_K_per_cm3": 4.6e+20, "conduction_bottom_at": "Γ", "distance_to_the_next_conduction_band_eV": 0.16, "hole_mass_mₑ": 7.0, "hole_masses_by_direction_mₑ": {"at 10° from a": 3.7, "at 10° from [01−1]": 7.7, "at 14° from [011]": 30}, "hole_density_of_states_mass_mₑ": 5.5, "effective_density_of_valence_states_at_300_K_per_cm3": 3.3e+20, "valence_top_at": "Γ", "distance_to_the_next_valence_band_eV": 0.0}, "structure": {"cell": {"a": 8.323, "b": 9.845, "c": 9.722, "alpha": 80.27, "beta": 75.79, "gamma": 76.7}, "sites": [["C", "2i", 0.0365, 0.0182, 0.2734], ["C", "2i", 0.017, 0.1449, 0.8609], ["C", "2i", 0.0889, 0.9354, 0.1617], ["C", "2i", 0.0983, 0.4805, 0.7315], ["C", "2i", 0.121, 0.9809, 0.6351], ["C", "2i", 0.1763, 0.1426, 0.7694], ["C", "2i", 0.1908, 0.5808, 0.6218], ["C", "2i", 0.2145, 0.4758, 0.9384], ["C", "2i", 0.2275, 0.0619, 0.6555], ["C", "2i", 0.3113, 0.3976, 0.0451], ["C", "2i", 0.3438, 0.4707, 0.1437], ["C", "2i", 0.3626, 0.2515, 0.0576], ["C", "2i", 0.4232, 0.3992, 0.2515], ["C", "2i", 0.4415, 0.1783, 0.1659], ["C", "2i", 0.471, 0.253, 0.263], ["H", "2i", 0.0238, 0.7907, 0.052], ["H", "2i", -0.016, 0.5399, 0.7926], ["H", "2i", 0.0624, 0.4061, 0.6793], ["H", "2i", 0.1191, 0.0816, 0.2905], ["H", "2i", 0.1598, 0.9183, 0.5467], ["H", "2i", 0.2123, 0.9339, 0.0914], ["H", "2i", 0.2311, 0.6536, 0.6727], ["H", "2i", 0.2977, 0.5261, 0.5487], ["H", "2i", 0.3038, 0.5842, 0.134], ["H", "2i", 0.35, 0.0633, 0.5842], ["H", "2i", 0.4479, 0.4575, 0.3267], ["H", "2i", 0.476, 0.0647, 0.1737], ["H", "2i", 0.4683, 0.8028, 0.6514], ["P", "2i", 0.3154, 0.2398, 0.8041], ["O", "2i", 0.1446, 0.5992, 0.9423], ["O", "2i", 0.3287, 0.1739, 0.9665], ["N", "2i", 0.2007, 0.4024, 0.8332], ["Se", "2i", 0.4523, 0.7647, 0.3381], ["Cl", "2i", 0.0459, 0.6849, 0.517]], "relaxed_in": "r²SCAN+rVV10", "starting_structure": "a measured one from the Crystallography Open Database"}, "ground_state": {"method": "r²SCAN+rVV10", "program": "dft", "energy_above_hull_meV_per_atom": 228, "magnetic_order": "none"}, "notes_on_the_results": {"notes": ["Electrons, whose edge lies at Γ: 5.62 mₑ at 16° from a, 8.62 at 17° from the normal to the ac plane and 60 at 2° from the normal to the ab plane, with a harmonic mean of 9.66. Their density-of-states mass, with all bands and valleys, is 6.91 mₑ. At the edge's own wavevector, the next band lies 0.39 eV higher. Among the states within 0.1 eV of the edge, that vertical distance falls to about 0.16 eV.", "The remaining notes are on the crystal's structure and ground state.", "Its volume ends 6% smaller than in the measured structure from which it began. The calculation leaves out thermal and zero-point expansion."], "on_the_method": {"known_error": "We have no test on crystals of molecules or on bands as narrow as its electrons' and holes', whose masses depend strongly on the functional, and whose real carriers often hop as small polarons."}}, "run_times": {"this_property": ["r²SCAN+rVV10 single point with band energies, 4 runs (68 atoms, 12 k-points): from 32 s (bands at 42 k-points) to 3.0 min (bands at 320 k-points) on 16 vCPUs (Intel Xeon), summing to 6.6 min.", "BoltzTraP2, band interpolation and Boltzmann transport (68 atoms, 7 bands, 287 irreducible k-points): 4 s on 4 vCPUs (AMD EPYC).", "Together these used 1.8 vCPU-hours."]}}